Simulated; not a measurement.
{"property": "formation energy and charge levels of a defect in a 2D semiconductor or insulator", "host": "monolayer SnSe (puckered)", "formula": "SnSe", "defect": "Bi on a site of Sn", "symbol": "Bi_Sn", "series": ["Atoms on a site of Sn, in monolayer SnSe, with what is put in changing", "Monolayers with Bi on the site of a cation, with the host changing"], "method": "Plane-wave PAW DFT in our DFT code, on a free-standing monolayer that repeats only in its plane, with no symmetry and no vibrations. r²SCAN+rVV10 made 75 rough relaxations in a cell of 48 sites at one k-point, from different sites, remade bonds, random moves and net spins, and from the lowest neutral shapes among 120 relaxations in a learned potential. The search had no starts from the learned potential PET-MAD. In 3,051 other cases its starts gave a neutral form over 0.1 eV (4% of a typical gap) below the other first starts' in 1.0%, and such a form of another defect in 2.4%. That test covered only neutral states. r²SCAN+rVV10 relaxed the lowest few at each charge in the main cell of 100 sites at Γ, and HSE06, which has no dispersion here, relaxed the lowest few of those, and each charge's shape at the next. r²SCAN+rVV10 also tried HSE06's lowest. rev-vdW-DF2 relaxed only r²SCAN+rVV10's lowest, or failing that HSE06's. Each of these three functionals has its own lattice, which is held. Forces were brought under 0.025 eV/Å. The charges from −2 to +2 were tried. The screened hybrid is a single point on HSE06's structure. It is r²SCAN with a share of exact exchange that follows the sheet's calculated screening, from 7% at short range to 100% at long range. Spin–orbit coupling is only in the values that name it, which are single points with any moment along the normal. Each listed charge's lowest state in the main cell was tested by our DFT code's search for lower electronic states. A charged cell is corrected to a lone defect by our own form of the dielectric-slab correction (after Komsa and others, Phys. Rev. X 4, 031044), with r²SCAN+rVV10's static polarisabilities and the far atoms' potentials.", "lab_check_and_known_error": "This kind missed its lab check for levels, sites and ionisation energies, and passed it for the type of doping. The levels were measured by tunnelling in Mo and W dichalcogenides on substrates, while these sheets are free, and are themselves uncertain by 0.1 to 0.35 eV. With spin–orbit shifts added, HSE06's one-electron levels missed 21 measured depths by 0.30 eV on average (14% of the gap, against a mark of 10%), mostly by being shallower, and ordered 87% of clearly different pairs rightly. Its charge transition levels missed 12 by 0.29 eV (15%), the screened hybrid's by 0.27 (14%), and both ordered only 55% rightly. HSE06 had the measured type of doping in 24 of 26 cases, and the site, shape or spin in 10 of 14, some of them measured on thicker crystals, and two hosts' ionisation energies missed by 3% on average. Before doubtful measurements were set aside those were 25 of 29, 10 of 15 and, for three hosts, 6%. No formation energy was checked against a measurement. In r²SCAN+rVV10, and mostly in Mo and W dichalcogenides, a cell about twice as large moved formation energies and levels by 0.02 eV on average (under 1% of the mean energy or gap), though a shallow carrier's can move by 0.2. In that functional VASP repeated 49 formation energies to 0.02 eV on average (0.7% of their mean size), and 99 levels to under 0.01 eV (0.3% of the gap). In 59 cases from across this kind, a search with three times the starts found an HSE06 state that was over 0.1 eV lower (4% of a typical gap) at 10 of 195 charges, by up to 0.85 eV, though at none in a Mo or W dichalcogenide.", "definitions": "A defect counts as named while its guests stay near their sites and no other atom leaves its own by most of a bond. Other defects of the same atoms, such as swaps, weren't searched in full. Charge transition levels are thermodynamic, between the lowest shapes and spins found at each charge, and include the weakly screened energy of charging a sheet in vacuum. Of the band gaps, only the screened hybrid's and G₀W₀'s have that energy too, so a level just beyond another method's edge (a negative depth) can be inside a free sheet's gap. The screened hybrid's depths can be a few tenths of an eV too large, as its gap is mostly wider than G₀W₀'s and lacks spin–orbit coupling. A substrate or a dielectric would narrow the gap, and make donors and acceptors shallower. A carrier spreads over the cell if its mean weight on the outer half of the atoms is over 60% of that on all. A charge that is only such a carrier isn't counted, and a method that doesn't hold a charge has no value for its levels. A defect that is positive at mid-gap acts as a donor, and one that is negative as an acceptor, while a neutral one may still be a deep trap. There two charges are given where a level lies within 0.1 eV, and a neutral defect's spread carrier counts as given up. The screening length is 2π times the in-plane polarisability. One-electron levels are Kohn–Sham eigenvalues above that method's valence band, aligned by the far atoms with no charge correction. They're among the ten bands on either side of the last filled one, less those that spread over the cell. Without spin or spin–orbit coupling each holds two electrons. HSE06's solid reservoirs have r²SCAN+rVV10's cells, which are scaled to its own minimum unless they hold layers, chains or molecules. In a limit that is rich in one of the host's elements, the monolayer sets the other's, and no further compound is considered. A method in which the monolayer is unstable against its elements has no such limits. Heights count from the bent sheet, and nearest atoms are in Å from the defect's middle, with z along the normal. Moments are Hirshfeld's. A small v is a vacancy.", "notes": ["Bi_Sn(-2) fits the model of its charge poorly, so its correction is less sure.", "At the charge +2, r²SCAN+rVV10 didn't hold a further hole at the defect.", "In the screened hybrid the charge -2 is stable over less than 0.15 eV, which is within the method's error."], "host_values": {"lattice_constants_Å": {"HSE06": [4.196, 4.51], "r²SCAN+rVV10": [4.168, 4.492], "rev-vdW-DF2": [4.267, 4.393]}, "bonds_in_HSE06_Å": {"Sn–Se": [2.69, 2.82]}, "band_gap_eV": {"HSE06": 1.6, "screened hybrid": 2.19, "r²SCAN+rVV10": 1.39, "rev-vdW-DF2": 1.01, "r²SCAN+rVV10 with spin–orbit coupling": 1.3, "G₀W₀ from r²SCAN, on HSE06's structure": 2.22}, "valence_band_from_the_vacuum_eV": {"HSE06": -4.77, "screened hybrid": -5.08, "r²SCAN+rVV10": -4.65, "rev-vdW-DF2": -4.53, "r²SCAN+rVV10 with spin–orbit coupling": -4.64}, "static_screening_length_in_r²SCAN+rVV10_Å": 116.7, "carriers_trapped_by_the_perfect_sheet": {"about": "In the same cells and methods, the sheet with no defect was searched for a pair of holes or of electrons that traps itself, from joined atoms and broken bonds, and in HSE06 for a single carrier, from a few distortions. A positive depth means that they are lower trapped than in the band, and a negative one that the state is metastable. No barrier to trapping was calculated, and none of this was checked against a measurement.", "states": [{"carriers": "two electrons", "structure_in_HSE06": "Of the host's atoms, these have drawn together: Se–Sn from 3.37 to 2.87 Å, Se–Sn from 3.37 to 2.95 Å and Sn–Sn from 4.20 to 3.13 Å. Of the host's atoms, these have drawn apart: Se–Sn from 2.82 to 3.43 Å (×2). The sheet bends by 0.4 Å across the cell.", "transition": "(0/-2)", "below_the_conduction_band_eV": {"HSE06": -0.22, "screened hybrid": 0.1, "r²SCAN+rVV10": -0.31}}]}, "formation_energy_eV_per_formula_unit": {"HSE06": -0.79, "r²SCAN+rVV10": -0.65, "rev-vdW-DF2": -0.69}}, "formation_energy_when_neutral_eV": {"from solid Bi (R-3m) and α-Sn": {"HSE06": 1.11, "r²SCAN+rVV10": 1.04, "rev-vdW-DF2": 1.06}, "on the two limits": "They are lower bounds, since a guest's own compounds with the host's elements may form first, which can raise them by several eV.", "Sn-rich, with Bi from solid Bi (R-3m)": {"HSE06": 1.11, "r²SCAN+rVV10": 1.04, "rev-vdW-DF2": 1.06}, "Se-rich, with Bi from solid Bi (R-3m)": {"HSE06": 0.32, "r²SCAN+rVV10": 0.39, "rev-vdW-DF2": 0.38}}, "charge_with_the_Fermi_level_at_mid_gap": {"HSE06": "+1", "screened hybrid": "+1", "r²SCAN+rVV10": "+1", "rev-vdW-DF2": "+1"}, "charges_stable_within_the_gap": {"HSE06": [1, -1], "screened hybrid": [1, -1, -2]}, "charge_transition_levels": [{"transition": "(+1/0)", "from_the_vacuum_eV": {"HSE06": -3.62, "screened hybrid": -3.73, "r²SCAN+rVV10": -3.75, "rev-vdW-DF2": -3.76, "r²SCAN+rVV10 with spin–orbit coupling": -3.95}, "above_the_valence_band_eV": {"HSE06": 1.15, "screened hybrid": 1.35, "r²SCAN+rVV10": 0.9, "rev-vdW-DF2": 0.77, "r²SCAN+rVV10 with spin–orbit coupling": 0.7}, "below_the_conduction_band_eV": {"HSE06": 0.45, "screened hybrid": 0.84, "r²SCAN+rVV10": 0.48, "rev-vdW-DF2": 0.24, "r²SCAN+rVV10 with spin–orbit coupling": 0.6}, "notes_on_the_results": {"caution": ["In HSE06 the charge 0 is never the lowest (negative U)."]}}, {"transition": "(0/-1)", "from_the_vacuum_eV": {"HSE06": -3.79, "screened hybrid": -3.8, "r²SCAN+rVV10": -3.69, "rev-vdW-DF2": -3.67, "r²SCAN+rVV10 with spin–orbit coupling": -3.71}, "above_the_valence_band_eV": {"HSE06": 0.98, "screened hybrid": 1.28, "r²SCAN+rVV10": 0.97, "rev-vdW-DF2": 0.86, "r²SCAN+rVV10 with spin–orbit coupling": 0.94}, "below_the_conduction_band_eV": {"HSE06": 0.62, "screened hybrid": 0.91, "r²SCAN+rVV10": 0.42, "rev-vdW-DF2": 0.15, "r²SCAN+rVV10 with spin–orbit coupling": 0.36}, "notes_on_the_results": {"caution": ["In HSE06 the charge 0 is never the lowest (negative U)."]}}, {"transition": "(-1/-2)", "from_the_vacuum_eV": {"HSE06": -3.0, "screened hybrid": -3.12, "r²SCAN+rVV10": -3.06, "rev-vdW-DF2": -3.12, "r²SCAN+rVV10 with spin–orbit coupling": -3.12}, "above_the_valence_band_eV": {"HSE06": 1.77, "screened hybrid": 1.96, "r²SCAN+rVV10": 1.6, "rev-vdW-DF2": 1.41, "r²SCAN+rVV10 with spin–orbit coupling": 1.52}, "below_the_conduction_band_eV": {"HSE06": -0.17, "screened hybrid": 0.23, "r²SCAN+rVV10": -0.21, "rev-vdW-DF2": -0.4, "r²SCAN+rVV10 with spin–orbit coupling": -0.22}, "notes_on_the_results": {"caution": ["In HSE06 and the screened hybrid the perfect sheet's own level for trapped electrons is deeper than this one or within 0.2 eV of it, so in this step the defect holds them little better, if at all."]}}, {"transition": "(+1/-1)", "from_the_vacuum_eV": {"HSE06": -3.71, "screened hybrid": -3.77, "r²SCAN+rVV10": -3.72, "rev-vdW-DF2": -3.72, "r²SCAN+rVV10 with spin–orbit coupling": -3.83}, "above_the_valence_band_eV": {"HSE06": 1.07, "screened hybrid": 1.31, "r²SCAN+rVV10": 0.94, "rev-vdW-DF2": 0.82, "r²SCAN+rVV10 with spin–orbit coupling": 0.82}, "below_the_conduction_band_eV": {"HSE06": 0.53, "screened hybrid": 0.88, "r²SCAN+rVV10": 0.45, "rev-vdW-DF2": 0.2, "r²SCAN+rVV10 with spin–orbit coupling": 0.48}}], "agreement_of_the_methods": "HSE06, r²SCAN+rVV10 and rev-vdW-DF2 agree on the sign of the formation energy from the elements, and span 0.07 eV, or 6% of the largest. HSE06, screened hybrid, r²SCAN+rVV10 and rev-vdW-DF2 agree on its charge at mid-gap. From the vacuum, the 4 functionals' (+1/0) levels span 0.14 eV, or 9% of HSE06's gap. From the vacuum, the 4 functionals' (0/-1) levels span 0.13 eV, or 8% of HSE06's gap. From the vacuum, the 4 functionals' (-1/-2) levels span 0.12 eV, or 8% of HSE06's gap. From the vacuum, the 4 functionals' (+1/-1) levels span 0.06 eV, or 4% of HSE06's gap.", "states": [{"charge": 1, "method": "HSE06", "net_spin_μB": 0, "structure": "One Bi lies 0.20 Å inwards and 0.08 Å sideways from a site of Sn, with 3 Se at 2.64 and 2.79 (×2) Å.", "Bader_charges_e": ["Bi +1.09"], "one_electron_levels_in_the_gap_eV": {"HSE06": [], "r²SCAN+rVV10 with spin–orbit coupling": ["1.01 (×2): empty"]}, "charge_correction_eV": 0.45, "nearest_atoms": ["Bi 0.00 0.00 1.16", "Se 0.00 0.36 -1.45", "Se 2.08 -1.85 1.19", "Se -2.08 -1.85 1.19", "Se -2.06 2.54 1.16", "Se 2.06 2.54 1.16", "Sn 2.11 -2.34 -1.49", "Sn -2.11 -2.34 -1.49", "Sn 2.19 2.28 -1.52", "Sn -2.19 2.28 -1.52"]}, {"charge": 0, "method": "HSE06", "net_spin_μB": 1, "structure": "One Bi lies 0.17 Å outwards and 0.07 Å sideways from a site of Sn, with 2 Se at 2.78 Å. From it, that site's other neighbours are 1 Se at 3.23 Å. The sheet bends by 0.1 Å across the cell.", "largest_moments_μB": ["Bi 0.64", "Se 0.14"], "Bader_charges_e": ["Bi +0.80"], "one_electron_levels_in_the_gap_eV": {"HSE06": ["0.49: up, filled, 49% on Bi, 34% on Se, 17% on Sn"], "r²SCAN+rVV10 with spin–orbit coupling": ["0.38: filled", "0.89: empty"]}, "nearest_atoms": ["Bi 0.00 0.00 1.49", "Se -2.07 -1.85 1.26", "Se 2.06 -1.86 1.26", "Se -0.01 0.28 -1.73", "Se 2.02 2.47 1.05", "Se -2.04 2.47 1.05", "Sn -2.05 -2.25 -1.43", "Sn 2.04 -2.25 -1.44"], "next_states_found": [{"higher_by_eV": {"HSE06": 0.05}, "net_spin_μB": 1, "structure": "One Bi lies 0.12 Å inwards and 0.12 Å sideways from a site of Sn, with 2 Se at 2.65 and 2.79 Å. From it, that site's other neighbours are 1 Se at 3.25 Å. Of the host's atoms, these have drawn together: Se–Sn from 3.37 to 2.97 Å."}, {"higher_by_eV": {"HSE06": 0.1}, "net_spin_μB": 1, "structure": "One Bi lies 0.18 Å inwards and 0.15 Å sideways from a site of Sn, with 5 Se at 2.63, 2.91 (×2) and 3.21 (×2) Å."}]}, {"charge": -1, "method": "HSE06", "net_spin_μB": 0, "structure": "One Bi lies 0.73 Å inwards and 0.43 Å sideways from a site of Sn, with 3 Se at 2.70, 2.82 and 3.20 Å and 1 Sn at 3.03 Å. From it, that site's other neighbours are 1 Se at 3.61 Å. Of the host's atoms, these have drawn together: Se–Sn from 3.37 to 2.78 Å, Se–Sn from 3.37 to 2.88 Å and Se–Sn from 3.37 to 2.89 Å. Of the host's atoms, these have drawn apart: Se–Sn from 2.82 to 3.56 Å. The sheet bends by 0.4 Å across the cell.", "Bader_charges_e": ["Bi +0.59"], "one_electron_levels_in_the_gap_eV": {"HSE06": ["0.29: filled, 39% on Se, 38% on Sn, 23% on Bi"], "r²SCAN+rVV10 with spin–orbit coupling": ["0.21 (×2): filled"]}, "charge_correction_eV": 0.43, "nearest_atoms": ["Bi 0.00 0.00 0.66", "Se -0.76 -0.40 -1.90", "Se 1.83 -2.12 1.01", "Sn 1.74 1.93 -0.91", "Se -2.29 2.20 1.02", "Se -2.63 -2.47 0.85", "Se 1.92 2.64 1.73", "Sn -2.52 1.84 -1.67", "Sn 1.89 -2.56 -1.66", "Sn 3.93 -0.31 1.48"], "next_states_found": [{"higher_by_eV": {"HSE06": 0.15}, "net_spin_μB": 0, "structure": "One Se lies 1.20 Å outwards and 0.53 Å sideways from a site of Se, with 3 Sn at 2.68, 2.70 and 3.04 Å. One Bi lies 0.08 Å outwards and 0.22 Å sideways from a site of Sn, with 3 Se at 2.81, 2.84 and 3.15 Å and 1 Sn at 3.09 Å. Those two sites are 2.70 Å apart. Of the host's atoms, these have drawn apart: Se–Sn from 2.82 to 3.35 Å. The sheet bends by 0.4 Å across the cell."}]}, {"charge": -2, "method": "HSE06", "net_spin_μB": 1, "structure": "One Se lies 1.04 Å outwards and 0.88 Å sideways from a site of Se, with 1 Bi at 2.72 Å and 2 Sn at 2.74 and 2.79 Å. From it, that site's other neighbours are 1 Sn at 3.81 Å. One Bi lies 1.32 Å inwards and 0.34 Å sideways from a site of Sn, with 1 Se at 2.72 Å and 2 Sn at 2.98 and 3.14 Å. From it, that site's other neighbours are 2 Se at 3.28 and 3.54 Å. Those two sites are 2.70 Å apart. Of the host's atoms, these have drawn together: Se–Sn from 3.37 to 2.87 Å (×2) and Se–Sn from 3.37 to 2.97 Å. The sheet bends by 0.4 Å across the cell.", "largest_moments_μB": ["Bi 0.37", "Sn 0.14", "Se 0.06"], "Bader_charges_e": ["Se -0.85", "Bi +0.34"], "one_electron_levels_in_the_gap_eV": {"HSE06": ["0.22: up, filled, 40% on Sn, 38% on Se, 21% on Bi", "0.49: up, filled, 39% on Se, 36% on Sn, 26% on Bi", "0.30: down, filled, 42% on Sn, 35% on Se, 23% on Bi", "1.18: down, empty, 40% on Sn, 32% on Se, 28% on Bi"], "r²SCAN+rVV10 with spin–orbit coupling": ["0.09: filled", "0.16: filled", "0.59: filled", "0.93: empty"]}, "charge_correction_eV": 1.77, "nearest_atoms": ["Se -0.67 -0.12 -2.52", "Bi 0.44 -0.03 -0.04", "Sn -2.32 2.01 -2.01", "Sn 2.31 1.92 -1.32", "Sn -2.01 -2.52 -2.02", "Se 2.50 -2.15 1.39", "Sn 2.34 -2.19 -1.31", "Se -1.94 2.31 0.68", "Se -2.26 -2.21 0.63", "Se 2.31 2.58 1.32", "Se -4.38 0.23 -1.58"], "next_states_found": [{"higher_by_eV": {"HSE06": 0.09}, "net_spin_μB": 1, "structure": "One Se lies 1.30 Å outwards and 0.64 Å sideways from a site of Se, with 2 Sn at 2.74 Å and 1 Bi at 2.80 Å. From it, that site's other neighbours are 1 Sn at 4.39 Å. One Bi lies 1.13 Å from the sheet's middle plane, with 2 Se at 2.80 and 3.10 Å and 2 Sn at 2.96 and 3.19 Å. A site of Sn is empty, and around it Se–Se is 4.14, 4.21 and 4.44 Å, against 3.95 and 4.20 Å in the perfect sheet. Those two sites are 3.37 Å apart. Of the host's atoms, these have drawn together: Se–Sn from 3.37 to 2.94 Å and Se–Sn from 3.37 to 2.95 Å. The sheet bends by 0.3 Å across the cell."}]}], "lowest_neutral_shapes_of_the_search": [{"method": "r²SCAN+rVV10, roughly, in the small cell", "above_the_lowest_eV": 0.0, "net_spin_μB": 1, "structure": "One Bi lies 0.16 Å outwards and 0.05 Å sideways from a site of Sn, with 3 Se at 2.79 (×2) and 3.20 Å."}, {"method": "r²SCAN+rVV10, roughly, in the small cell", "above_the_lowest_eV": 0.11, "net_spin_μB": 1, "structure": "One Bi lies 0.42 Å inwards and 0.09 Å sideways from a site of Sn, with 4 Se at 2.69, 2.82 and 3.17 (×2) Å. Of the host's atoms, these have drawn together: Se–Sn from 3.36 to 2.93 Å. The sheet bends by 0.1 Å across the cell."}, {"method": "r²SCAN+rVV10, roughly, in the small cell", "above_the_lowest_eV": 0.31, "net_spin_μB": 1, "structure": "One Bi lies 0.53 Å inwards and 0.38 Å sideways from a site of Sn, with 3 Se at 2.67, 2.81 and 3.16 Å and 1 Sn at 3.33 Å. From it, that site's other neighbours are 1 Se at 3.34 Å. Of the host's atoms, these have drawn together: Se–Sn from 3.36 to 2.94 Å. Of the host's atoms, these have drawn apart: Se–Sn from 2.81 to 3.32 Å. The sheet bends by 0.2 Å across the cell."}], "run_times": ["r²SCAN+rVV10 single point in our DFT code (48 atoms): 23 s on 4 vCPUs (AMD EPYC).", "r²SCAN+rVV10 rough relaxations of the search, up to eight in turn, in our DFT code, 18 runs (48 atoms): 122 to 2,499 s each on 4 vCPUs (AMD EPYC 9755).", "relaxations with a learned potential, and not DFT (48 atoms): 2 s on one shared H100.", "r²SCAN+rVV10 single point in our DFT code, 6 runs (100 atoms): 43 to 230 s each on 16 vCPUs (AMD EPYC, AMD EPYC 9755, Intel Xeon 6975P-C).", "r²SCAN+rVV10 relaxation in our DFT code, 15 runs (100 atoms): 208 to 784 s each on 16 vCPUs (AMD EPYC 9755, Intel Xeon 6975P-C).", "HSE06 single point in our DFT code (100 atoms): 12 s on one H200.", "HSE06 relaxation in our DFT code, 15 runs (100 atoms): 15 to 39 s each on one H100.", "HSE06 search for a lower electronic state in our DFT code, 6 runs (100 atoms): 34 to 46 s each on one H100.", "r²SCAN+rVV10 search for a lower electronic state in our DFT code, 6 runs (100 atoms): 307 to 455 s each on 16 vCPUs (AMD EPYC 9755).", "screened hybrid single point in our DFT code (100 atoms): 36 s on one H200.", "screened hybrid single point with a search for a lower electronic state in our DFT code, 4 runs (100 atoms): 48 to 123 s each on one H100.", "rev-vdW-DF2 single point in our DFT code (100 atoms): 33 s on 16 vCPUs (AMD EPYC).", "rev-vdW-DF2 relaxation with a search for a lower electronic state in our DFT code, 4 runs (100 atoms): 134 to 426 s each on 16 vCPUs (AMD EPYC 9755).", "r²SCAN+rVV10 spin–orbit single point in our DFT code (100 atoms): 15 s on one H200.", "r²SCAN+rVV10 spin–orbit single point with a search for a lower electronic state in our DFT code, 4 runs (100 atoms): 15 to 41 s each on one H100."]}